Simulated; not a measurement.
{"formula": "Mg5SeS4", "space_group": "I4/mmm", "property": "Seebeck coefficient against doping and temperature", "of": {"carriers": "holes"}, "method": {"name": "Boltzmann equation at a constant relaxation time, on r²SCAN's bands with spin–orbit coupling", "program": "The DFT code and BoltzTraP2 26.3.1", "known_error": "In our only tests with gaps over 1 eV in r²SCAN, on three oxides and TiCoSb, whose gaps reach 2.2 eV, it fell short of all 14 measured coefficients, typically by a third. Our checks add no k-points between the lines that a note describes, so a value can occasionally be off by several times what they show, above all where many bands cross near an edge, as in a supercell."}, "notes": ["Each mass is that of one parabolic band with as many holes and the same conductivity or Seebeck coefficient.", "The values without an axis are for grains of all orientations side by side.", "While one sign of carrier conducts, the coefficient depends on how the relaxation time changes with energy, and not on its length. The second set of values has scattering in proportion to the density of states, which in doped crystals missed measurements by more, nearly always falling short, and sometimes had the wrong sign.", "Doping only moves the Fermi level in the static crystal's bands, which is crude at 10²¹ per cm³. Phonon drag and polarons are left out, and whether the crystal can be so doped or so heated isn't calculated.", "The remaining notes are on the crystal's structure and ground state.", "The gap in r²SCAN is typically 20 to 30% too narrow, by our tests."], "caution": "Some of these results are doubtful; see the notes after them.", "structure": {"cell": {"a": 3.722, "c": 26.274}, "sites": [["Mg", "2a", 0, 0, 0], ["Mg", "4e", 0, 0, 0.2003], ["Mg", "4e", 0, 0, 0.3964], ["Se", "2b", 0, 0, 0.5], ["S", "4e", 0, 0, 0.1018], ["S", "4e", 0, 0, 0.2989]], "relaxed_in": "r²SCAN", "starting_structure": "a calculated one from the Alexandria database"}, "values": {"net_doping_per_cm3": [1e+18, 1e+19, 1e+20, 1e+21], "seebeck_coefficient_microvolt_per_K": {"300 K": [588, 393, 212, 83], "600 K": [708, 510, 317, 149], "900 K": [773, 575, 379, 196]}, "seebeck_coefficient_with_scattering_by_density_of_states_microvolt_per_K": {"300 K": [474, 281, 123, 47], "600 K": [615, 418, 231, 99], "900 K": [694, 496, 303, 142]}, "seebeck_coefficient_by_axis_microvolt_per_K": {"a": {"300 K": [593, 398, 220, 88], "600 K": [717, 519, 325, 154], "900 K": [779, 581, 384, 199]}, "c": {"300 K": [574, 377, 190, 60], "600 K": [675, 477, 283, 126], "900 K": [749, 551, 356, 185]}}, "conductivity_over_relaxation_time_1e18_per_ohm_m_s": {"300 K": [0.022, 0.21, 2.0, 16], "600 K": [0.018, 0.18, 1.7, 15], "900 K": [0.016, 0.16, 1.6, 15]}, "conductivity_over_relaxation_time_by_axis_1e18_per_ohm_m_s": {"a": {"300 K": [0.024, 0.24, 2.3, 20], "600 K": [0.021, 0.21, 2.1, 19], "900 K": [0.02, 0.2, 2.0, 19]}, "c": {"300 K": [0.017, 0.17, 1.6, 8.1], "600 K": [0.011, 0.11, 1.1, 7.7], "900 K": [0.0088, 0.088, 0.86, 7.4]}}, "fermi_level_below_the_valence_band_top_eV": {"300 K": [-0.1, -0.04, 0.03, 0.14], "600 K": [-0.28, -0.16, -0.03, 0.12], "900 K": [-0.48, -0.3, -0.12, 0.09]}, "conductivity_mass_in_electron_masses": {"300 K": [1.3, 1.3, 1.4, 1.8], "600 K": [1.6, 1.6, 1.6, 1.8], "900 K": [1.8, 1.8, 1.8, 1.9]}, "seebeck_mass_in_electron_masses": {"300 K": [2.1, 2.1, 2.3, 2.9], "600 K": [2.6, 2.6, 2.7, 3.0], "900 K": [2.9, 2.9, 2.9, 3.1]}, "highest_power_factor_over_relaxation_time_1e10_W_per_m_K2_s": {"300 K": 11, "600 K": 34, "900 K": 58}, "doping_at_that_power_factor_per_cm3": {"300 K": 4e+20, "600 K": 1e+21, "900 K": 1e+21}, "seebeck_coefficient_at_that_power_factor_microvolt_per_K": {"300 K": 126, "600 K": 149, "900 K": 196}, "gap_of_these_bands_eV": 3.15}, "ground_state": {"method": "r²SCAN", "program": "dft", "energy_above_hull_meV_per_atom": 13, "magnetic_order": "none"}, "notes_on_the_results": {"notes": ["The bands have a gap of 3.15 eV, against a gap of 3.22 eV without spin–orbit coupling.", "The sums count the calculated bands' states within 1.2 eV of the band edges, with BoltzTraP2's limit on the Fermi function's argument (fd._FD_XMAX) set to 60. For the second set, our script finds the mean squared velocity at each energy in bins of 0.005 meV, on up to eight randomly shifted k-meshes.", "BoltzTraP2 interpolated the bands from 543 k-points that symmetry leaves distinct, and misses further points near the edges by about 1 meV. The crystal's lattice planes lie up to 13.1 Å apart, so each k-point near a band edge was put on a line of 16 across the zone, at right angles to those planes. As a check, the sums were repeated with lines of half as many, and with a Fourier series that is smoother from one line to the next, each time with other random shifts. That changes the given tables of Seebeck coefficients and conductivities by 2% or less, with a coefficient's size taken as at least 86 μV/K and at most 500.", "The highest power factor is sought among the dopings of 10¹⁷ to 10²¹ per cm³ that give the coefficient the carriers' own sign, and leave the Fermi level within 0.5 eV of the gap. At 600 and 900 K it is still rising at one of those limits."]}, "run_times": {"this_property": ["r²SCAN+SOC single point with band energies, 3 runs (10 atoms, 49 k-points): from 9 s (bands at 30 k-points) to 14 s (bands at 87 k-points) on 16 vCPUs (AMD EPYC), summing to 32 s.", "r²SCAN+SOC single point with band energies, 3 runs (10 atoms, 49 k-points): from 12 s (bands at 3 k-points) to 3.2 min (bands at 191 k-points) on 4 vCPUs, summing to 5.0 min.", "BoltzTraP2, band interpolation and Boltzmann transport, 3 runs (10 atoms, 10 bands): from 24 s (297 irreducible k-points) to 28 s (543 irreducible k-points) on 4 vCPUs (AMD EPYC), summing to 79 s.", "Together these used 34 vCPU-minutes."]}}